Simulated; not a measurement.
{"title": "A matched pair for the selective deposition of Ru: RuO₄, with no inhibitor, on H-terminated Si and on SiO₂", "precursor": "RuO₄ [ruthenium tetroxide]", "co-reactant": "H₂ [hydrogen]", "series": ["Selective deposition: RuO₄ [ruthenium tetroxide], with no inhibitor, on two surfaces. The first is each member in turn, and the second is amorphous SiO₂ with 4.1 OH per nm²", "Selective deposition: each precursor, with no inhibitor, on two surfaces. The first is Si(100)-(2×1), with one H on each dimer atom, and the second is amorphous SiO₂ with 4.1 OH per nm²"], "method": "Plane-wave PAW DFT, on periodic slabs. Learned potentials quenched any glass and proposed the poses and paths, and r²SCAN+rVV10 refined the lowest, so it gives the structures, bond lengths and charges. The other functionals' energies are single points on those structures, with hybrids only where the slab has a gap. A lower pose or path may exist, and only a few sorts of first reaction were searched.", "known_errors": "Such calculations failed our test of whether they predict a measured selectivity. A kinetic rule, which we fixed beforehand, turned their energies into a call of growth on one surface, on the other, or with no selectivity. It was right for 22 of 50 published cases (44%), where always saying “no selectivity” is right for 25. Of the 25 selective cases it got 6 and had 3 backwards, and it called 9 of the other 25 selective. Where all the functionals agreed it was right for 19 of 38. On 24 further cases it got 11, as does that same guess. This tests the slabs, the energies and that rule together, and says nothing of any one energy's accuracy. The simpler comparisons of rates that are given here weren't tested themselves, and neither they nor the methods' agreement should be read as a forecast of whether or where a film grows. Each surface is one small, ideal patch, which is taken to stay as it is. A rate is that of the most reactive site that was found, however scarce, so a face with few such sites can seem as reactive as one with many. Steps, grain boundaries, dirt, later reactions, the precursor's decomposition in the gas and the growth of nuclei are left out, so a ratio of first steps' rates isn't a film's selectivity. This method's transition states missed our check against measurements: r²SCAN+rVV10 put 18 of 19, mostly of small molecules on silicon and metals, lower against the gas than experiments do, and was off by 0.38 eV on average (76% of their mean size, or 3.7 decades in a rate at 250 °C), and rev-vdW-DF2 by 0.30 eV (59%). A second check judged r²SCAN+rVV10's mean errors by pass marks that we fixed beforehand. Its measurements are mostly of small molecules, and its desorptions mostly of weakly bound ones, near 200 K. The 55 free-energy barriers to desorption from metals were 22% off, mostly too high, which passes, but is no better than guessing one value for all (rev-vdW-DF2 was 30% off, mostly too low, and misses). Without Au and Ag r²SCAN+rVV10's error is 32%, which would miss. The 31 on bare oxides and graphite were 18% off, which passes (rev-vdW-DF2 was 29% off, and misses). The 20 prefactors of desorption were 1.5 decades off, mostly too high, which only just passes, but is no better than guessing one value for all. The 16 free-energy barriers to a first reaction on metals were 26% off, mostly too low, which misses (rev-vdW-DF2 was 26% off, mostly too low, and misses). The 14 free-energy barriers to a layer's decomposition on metals were 51% off, mostly too high, which misses, and is no better than guessing one value for all (rev-vdW-DF2 was 50% off, and misses). The worst was four times too high, in a perfect layer that left its fragments no free site, and 3 more layers gave no value. The 10 chances that a precursor reacts at a collision were 4.2 decades off, too high in 8, which misses, and is no better than guessing one value for all (rev-vdW-DF2 was 4.0 decades off, too high in 8, and misses). About half of those references are our estimates from the dose that saturates a face, whereas the calculation is for its best site. The 12 chances that H₂ or CH₄ reacts at a collision with a metal were 1.6 decades off, too high in 12, which passes (rev-vdW-DF2 was 1.0 decades off, too high in 10, and passes). The 43 full layers' densities were 27% off, which misses. On metals the outcome was right for 42 of 43 molecules that react on heating, and 18 of 27 that leave whole, which misses. Another 5 of its slowest cases hadn't ended. No rate was checked for a precursor of Mo, Ru or Hf, on a native oxide, or for any precursor on a layer. Our H-terminated Si(100) is taken to keep all its H, but a dimer's loss of H₂ costs only 2.2 eV on average in r²SCAN+rVV10. So a hot face has some bare dimers, whose reactions are left out, and can outweigh those that are given. The SiO₂ slab isn't in its lowest form. The values here count from the slab as it was prepared, unless they say otherwise.", "definitions": "Energies are electronic ones, in eV, with no zero-point term. A binding energy, a top and a reaction energy count from the surface and the molecule apart, and are negative where they lie lower. A reaction's top is its highest saddle, or what stands in for one, and its products may lie higher still. Its barrier is that top above the whole molecule's bound state, as it's given. No barrier was searched between that state and the gas or a path's start, so the desorption barrier is taken as the binding's size. A reaction's values are those of the site where its path was followed, and its product may lie lower at another. A table of the fastest reaction's rates takes each method's own fastest at each temperature. A star marks what is bound to the surface, and ·H a molecule or ligand that has taken up a hydrogen.", "rates": {"about": "Rates are by transition-state theory, from each named method's energies on r²SCAN+rVV10's structures, with a value for each temperature. The spread is the range of the methods' logarithms. rev-vdW-DF2 and optB88-vdW are close kin, so their agreement shows little. Gases are ideal, with their translation, rigid rotation, symmetry number and spin. Calculated vibrations are r²SCAN+rVV10's harmonic ones, of the whole molecule and of the surface's light atoms that it engages. A small imaginary one counts as real, and any under 50 cm⁻¹ is raised to that. Estimated vibrations come from a rule of ours, which turns a gas's rigid motions into soft vibrations and is fitted to calculated ones, so their prefactors are only typical ones. On 919 calculated states, most of them outside that fit, it misses the free energy's thermal part by 12% on average (about 13-fold in a rate at 280 °C), and by far more with bulky ligands, so it's shifted to match a like calculated state where there is one. Every site is taken to cover 0.2 nm², to match the calculated one, to ignore its neighbours and to trap each molecule that strikes it while it's empty. Desorption follows from that by detailed balance. “At once” marks a constant over kT/h, about 10¹³ s⁻¹, where this theory fails and no spread is given. A reaction's rate is how fast an unreacted site is converted for good, if that were its only reaction. A product can fall back until its by-product leaves, or until a further step uses it up, which is assumed to take a second. Only the time that a site spends unreacted is counted, unless a reaction's note says otherwise, so a rate can exceed that step's. The rate includes the wait for a molecule, so it can't exceed the collisions, and methods that all reach that limit may still differ on the barrier. Tunnelling, other conformers and a weakly bound molecule's free gliding are left out, so the spread isn't the whole error. These are single steps on an ideal face, and not rates of growth.", "celsius": [150, 250, 350], "pressures_Pa": {"precursor": 10, "co-reactant": 100}}, "surfaces": {"H-terminated Si": {"is": "Si(100)-(2×1), with one H on each dimer atom", "note": "This is the flat monohydride, whereas a wafer that was last cleaned in HF is rougher and richer in H.", "slab's_band_edges_from_the_vacuum_eV": {"r²SCAN+rVV10": {"highest_filled": -5.24, "lowest_empty": -3.56}, "HSE06-D3(BJ)": {"highest_filled": -5.49, "lowest_empty": -3.37}}}, "SiO₂": {"is": "amorphous SiO₂ with 4.1 OH per nm²", "note": "This is one patch of 1.5 nm² of one glass, whose sites differ from each other and from other patches'. It has strained small rings, and hollows about 5 Å deep.", "slab's_band_edges_from_the_vacuum_eV": {"r²SCAN+rVV10": {"highest_filled": -8.15, "lowest_empty": -1.93}, "HSE06-D3(BJ)": {"highest_filled": -9.09, "lowest_empty": -1.75}}}}, "precursor_on_the_clean_surfaces": {"SiO₂": {"cell": "1.45 nm², 101 atoms before the gas, 1×1 k-points and 540 eV", "whole_molecule": {"held_by": "no bond or hydrogen bond, going by distances", "shortest_distances_Å": {"its Ru to the face's O": 3.24}, "bader_charge_of_the_bound_molecule_e": -0.02, "binding_energy_eV": {"r²SCAN+rVV10": -0.64, "rev-vdW-DF2": -0.49, "optB88-vdW": -0.7, "HSE06-D3(BJ)": -0.7, "ωB97M-V": -0.62, "spread": "0.21 eV (33%)"}, "vibrations": "calculated", "desorption": {"log10_prefactor_per_second_at_250_C": 15.2, "log10_rate_constant_per_second": {"r²SCAN+rVV10": [8.9, 10.1, 10.9], "rev-vdW-DF2": [10.6, 11.5, 12.1], "optB88-vdW": [8.2, 9.5, 10.4], "HSE06-D3(BJ)": [8.2, 10.5], "ωB97M-V": [9.1, 10.3, 11.1]}}}, "fastest_reaction_by_r²SCAN+rVV10_at_250_C": {"equation": "O–H* + RuO₄ → O–RuO₃(OH)*", "doubts": ["Some of these results are doubtful; see the notes after them."], "sort": "addition of the face's O–H to its oxo ligand", "lengths_at_its_top_Å": {"O–H, parting": 1.39, "H–O, forming": 1.07, "Ru–O, forming": 2.22}, "bader_charge_of_the_gas's_atoms_at_its_end_e": -0.1, "barrier_eV": {"r²SCAN+rVV10": 1.28, "rev-vdW-DF2": 1.2, "optB88-vdW": 1.24, "HSE06-D3(BJ)": 1.5, "ωB97M-V": 1.59, "spread": "0.39 eV (30%)"}, "reaction_energy_eV": {"r²SCAN+rVV10": 0.51, "rev-vdW-DF2": 0.62, "optB88-vdW": 0.41, "HSE06-D3(BJ)": 0.64, "ωB97M-V": 0.67, "spread": "0.26 eV (51%)"}, "vibrations": "calculated", "log10_prefactor_per_second_at_250_C": 11.0, "notes_on_the_results": {"doubts": ["By r²SCAN+rVV10 at 250 °C its product mostly falls back, so its rate rests on the assumed further step, and would be higher if that is quicker."]}}}}, "co_reactant_on_the_clean_surface": {"H-terminated Si": {"cell": "1.18 nm², 80 atoms before the gas, 2×2 k-points and 510 eV", "whole_molecule": {"held_by": "no bond or hydrogen bond, going by distances", "shortest_distances_Å": {"its H to the face's H": 2.64}, "binding_energy_eV": {"r²SCAN+rVV10": -0.04, "rev-vdW-DF2": -0.05, "optB88-vdW": -0.07, "HSE06-D3(BJ)": -0.08, "ωB97M-V": -0.08, "spread": "0.04 eV"}, "vibrations": "calculated", "desorption": {"log10_prefactor_per_second_at_250_C": 12.4, "log10_rate_constant_per_second": {"r²SCAN+rVV10": ["at once", 12.9, 12.8], "rev-vdW-DF2": [12.8, 12.8, 12.7], "optB88-vdW": [12.6, 12.6, 12.6], "HSE06-D3(BJ)": [12.5, 12.5, 12.4], "ωB97M-V": [12.5, 12.5, 12.5], "spread": [null, 0.4, 0.4]}}}, "fastest_reaction_by_r²SCAN+rVV10_at_250_C": {"equation": "H₂ → H* + H*, opening one of the face's Si–Si bonds", "sort": "scission of its H–H bond", "lengths_at_its_top_Å": {"H–H, parting": 0.88, "Si–Si, parting": 3.15, "H–Si, forming": 1.79}, "barrier_eV": {"r²SCAN+rVV10": 2.54, "rev-vdW-DF2": 2.47, "optB88-vdW": 2.51, "HSE06-D3(BJ)": 2.5, "ωB97M-V": 2.72, "spread": "0.25 eV (10%)"}, "top_eV": {"r²SCAN+rVV10": 2.5, "rev-vdW-DF2": 2.42, "optB88-vdW": 2.44, "HSE06-D3(BJ)": 2.42, "ωB97M-V": 2.64, "spread": "0.22 eV (9%)"}, "reaction_energy_eV": {"r²SCAN+rVV10": -0.21, "rev-vdW-DF2": -0.17, "optB88-vdW": -0.25, "HSE06-D3(BJ)": -0.23, "ωB97M-V": -0.33, "spread": "0.16 eV (76%)"}, "vibrations": "calculated", "log10_prefactor_per_second_at_250_C": 10.6}, "log10_rate_of_the_fastest_reaction_per_site_per_second": {"r²SCAN+rVV10": [-25.9, -20.1, -16.2], "rev-vdW-DF2": [-24.8, -19.3, -15.5], "optB88-vdW": [-25.2, -19.5, -15.7], "HSE06-D3(BJ)": [-24.8, -19.3, -15.5], "ωB97M-V": [-27.5, -21.5, -17.3], "spread": [2.7, 2.2, 1.8]}}}, "co_reactant_on_what_the_precursor_leaves_at_250_C": {"H-terminated Si": {"the_fragment": "It's the product of RuO₄ → RuO₃* + O*, with further changes of bonds, opening one of the face's Si–Si bonds, with one of its O inserted into a bond of the face. The fragment is taken as given, and may form too slowly, or last too briefly, to matter. μ-O is an oxo ligand that also binds the face. An atom that is called the face's may be the fragment's.", "cell": "1.18 nm², 85 atoms before the gas, 2×2 k-points and 540 eV", "doubts": ["Some of these results are doubtful; see the notes after them."], "whole_molecule": {"held_by": "no bond or hydrogen bond, going by distances", "shortest_distances_Å": {"its H to the face's Ru": 3.17}, "binding_energy_eV": {"r²SCAN+rVV10": -0.07, "rev-vdW-DF2": -0.07, "optB88-vdW": -0.09, "HSE06-D3(BJ)": -0.09, "spread": "0.02 eV"}, "vibrations": "calculated", "desorption": {"log10_prefactor_per_second_at_250_C": 12.5, "log10_rate_constant_per_second": {"r²SCAN+rVV10": [12.7, 12.7, 12.6], "rev-vdW-DF2": [12.8, 12.8, 12.7], "optB88-vdW": [12.5, 12.6, 12.5], "HSE06-D3(BJ)": [12.5, 12.5, 12.5], "spread": [0.3, 0.3, 0.2]}}}, "fastest_reaction_by_r²SCAN+rVV10_at_250_C": {"equation": "RuO(μ-O)₂* + H₂ → RuH(OH)(μ-O)₂*", "doubts": ["Some of these results are doubtful; see the notes after them."], "sort": "transfer of its hydrogen to the fragment's O", "lengths_at_its_top_Å": {"H–H, parting": 0.77, "H–O, forming": 2.67, "Ru–H, forming": 2.31}, "barrier_eV": {"r²SCAN+rVV10": 0.15, "rev-vdW-DF2": 0.22, "optB88-vdW": 0.22, "HSE06-D3(BJ)": 0.16, "spread": "0.07 eV (47%)"}, "top_eV": {"r²SCAN+rVV10": 0.08, "rev-vdW-DF2": 0.15, "optB88-vdW": 0.13, "HSE06-D3(BJ)": 0.06, "spread": "0.09 eV"}, "reaction_energy_eV": {"r²SCAN+rVV10": -1.37, "rev-vdW-DF2": -0.99, "optB88-vdW": -1.08, "HSE06-D3(BJ)": -1.64, "spread": "0.65 eV (47%)"}, "vibrations": "calculated", "log10_prefactor_per_second_at_250_C": 11.5, "notes_on_the_results": {"doubts": ["By r²SCAN+rVV10 at 250 °C its product mostly falls back, so its rate rests on the assumed further step, and would be higher if that is quicker. Its path passes through a minimum at -1.30 eV in r²SCAN+rVV10, and its rate includes the wait there, with another state's vibrations standing in for that minimum's. At 250 °C its product mostly returns to that minimum, so that wait rests on the assumed further step, and would be shorter if that is quicker.", "Bonds changed as its surface was relaxed, so that may differ from its description."]}}, "log10_rate_of_the_fastest_reaction_per_site_per_second": {"r²SCAN+rVV10": [-1.6, 0.6, 0.3], "rev-vdW-DF2": [-1.6, -1.4, -2.4], "optB88-vdW": [-1.7, -1.0, -1.7], "HSE06-D3(BJ)": [-0.6, 2.0, 2.6], "spread": [1.1, 3.4, 5.0]}, "notes_on_the_results": {"doubts": ["D3's coefficients for Ru switch near these structures, by a step of about 0.14 eV for each such atom, so HSE06-D3(BJ)'s values are less sure."]}}}, "run_times": {"about": "Measured hours of all the calculations that this pair draws on, most of which other records share. A card is a GPU.", "programs": ["dft", "dft", "PET-MAD-S 1.6.0", "simple-dftd3 1.7"], "r²SCAN+rVV10": {"core_hours": 422.16}, "rev-vdW-DF2": {"core_hours": 31.0}, "optB88-vdW": {"core_hours": 12.13}, "HSE06-D3(BJ)": {"core_hours": 57.63, "card_hours": 0.07}, "ωB97M-V": {"core_hours": 0.13, "card_hours": 0.1}, "searches, and other runs": {"core_hours": 81.85, "card_hours": 0.18}}}